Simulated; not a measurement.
{"series": "Ions by the loss of Cl from BEt₃₋ₙClₙ, in the gas", "what_changes": "the number of Et ligands that Cl replaces, n", "about": "These values are gathered from the members' own records, and the series may have further members that aren't given here. A pair of members is compared in the methods that have both. The methods disagree on it if two put it in opposite orders, each by more than any stated margin, and it's otherwise too close to tell if one is within that margin. Signs are counted likewise. A percentage is null where the mean size is within the margin. Agreement between methods doesn't show that they're right.", "quantities": [{"quantity": "the threshold at 0 K of dissociative attachment, with the electron on what is lost, in eV", "methods_and_checks": ["A threshold is the least energy that an electron has to bring for the parts at rest, with no barrier or resonance calculated, and a negative one means that the step gives out energy. Single points in PySCF, in a triple-zeta basis with diffuse functions (quadruple zeta for CCSD(T)), on ωB97X-D3(BJ) structures, with a shared spin–orbit shift and, unless the value is vertical, zero-point energy. A member may never have been made. Each ion has the lowest form that any start reached. Other isomers weren't searched for, and may lie lower. Thresholds of attachment aren't checked against measurements."], "members": [{"member": "e⁻ + BEt2Cl → BEt2 + Cl⁻", "ωB97M-V": 1.86, "PBE0-D3(BJ)": 1.77, "r²SCAN-D4": 1.67, "B2GP-PLYP-D3(BJ)": 1.79, "CCSD(T)": 1.83}, {"member": "e⁻ + BEtCl2 → BEtCl + Cl⁻", "ωB97M-V": 1.73, "PBE0-D3(BJ)": 1.63, "r²SCAN-D4": 1.52, "B2GP-PLYP-D3(BJ)": 1.64, "CCSD(T)": 1.67}, {"member": "e⁻ + BCl3 → BCl2 + Cl⁻", "ωB97M-V": 1.58, "PBE0-D3(BJ)": 1.49, "r²SCAN-D4": 1.37, "B2GP-PLYP-D3(BJ)": 1.5, "CCSD(T)": 1.52}], "agreement": {"margin": 0.05, "all methods": {"on_each_member's_sign": {"agree": 3, "disagree": 0}, "on_each_pair's_order": {"agree": 3, "disagree": 0}}, "PBE0-D3(BJ) against ωB97M-V": {"on_each_member's_sign": {"agree": 3, "disagree": 0}, "on_each_pair's_order": {"agree": 3, "disagree": 0}, "mean_difference": -0.0933, "mean_absolute_difference_as_percent_of_the_mean_size": 5.4, "mean_absolute_difference_in_changes_between_members_as_percent_of_their_mean_size": 3.6}, "r²SCAN-D4 against ωB97M-V": {"on_each_member's_sign": {"agree": 3, "disagree": 0}, "on_each_pair's_order": {"agree": 3, "disagree": 0}, "mean_difference": -0.203, "mean_absolute_difference_as_percent_of_the_mean_size": 11.8, "mean_absolute_difference_in_changes_between_members_as_percent_of_their_mean_size": 7.1}, "B2GP-PLYP-D3(BJ) against ωB97M-V": {"on_each_member's_sign": {"agree": 3, "disagree": 0}, "on_each_pair's_order": {"agree": 3, "disagree": 0}, "mean_difference": -0.08, "mean_absolute_difference_as_percent_of_the_mean_size": 4.6, "mean_absolute_difference_in_changes_between_members_as_percent_of_their_mean_size": 7.1}, "CCSD(T) against ωB97M-V": {"on_each_member's_sign": {"agree": 3, "disagree": 0}, "on_each_pair's_order": {"agree": 3, "disagree": 0}, "mean_difference": -0.05, "mean_absolute_difference_as_percent_of_the_mean_size": 2.9, "mean_absolute_difference_in_changes_between_members_as_percent_of_their_mean_size": 10.7}}}, {"quantity": "the threshold at 0 K of dissociative ionisation, in eV", "methods_and_checks": ["A threshold is the least energy that an electron has to bring for the parts at rest, with no barrier or resonance calculated, and a negative one means that the step gives out energy. Single points in PySCF, in a triple-zeta basis with diffuse functions (quadruple zeta for CCSD(T)), on ωB97X-D3(BJ) structures, with a shared spin–orbit shift and, unless the value is vertical, zero-point energy. A member may never have been made. Each ion has the lowest form that any start reached. Other isomers weren't searched for, and may lie lower. The check that follows covers only the members that are marked as within it. On 16 measured thresholds of dissociative ionisation (of halomethanes, three hydrides and three carbonyls), ωB97M-V is off by a mean of 0.25 eV (2.1%), which passes the limit of 3% that was set beforehand, as do its trends."], "members": [{"member": "e⁻ + BEt2Cl → BEt2⁺ + Cl + 2 e⁻", "ωB97M-V": 11.18, "PBE0-D3(BJ)": 11.21, "r²SCAN-D4": 11.21, "B2GP-PLYP-D3(BJ)": 11.13, "CCSD(T)": 11.28}, {"member": "e⁻ + BEtCl2 → BEtCl⁺ + Cl + 2 e⁻", "ωB97M-V": 11.74, "PBE0-D3(BJ)": 11.8, "r²SCAN-D4": 11.78, "B2GP-PLYP-D3(BJ)": 11.69, "CCSD(T)": 11.79}, {"member": "e⁻ + BCl3 → BCl2⁺ + Cl + 2 e⁻", "ωB97M-V": 12.37, "PBE0-D3(BJ)": 12.46, "r²SCAN-D4": 12.42, "B2GP-PLYP-D3(BJ)": 12.31, "CCSD(T)": 12.39}], "agreement": {"margin": 0.05, "all methods": {"on_each_member's_sign": {"agree": 3, "disagree": 0}, "on_each_pair's_order": {"agree": 3, "disagree": 0}}, "PBE0-D3(BJ) against ωB97M-V": {"on_each_member's_sign": {"agree": 3, "disagree": 0}, "on_each_pair's_order": {"agree": 3, "disagree": 0}, "mean_difference": 0.06, "mean_absolute_difference_as_percent_of_the_mean_size": 0.5, "mean_absolute_difference_in_changes_between_members_as_percent_of_their_mean_size": 5.0}, "r²SCAN-D4 against ωB97M-V": {"on_each_member's_sign": {"agree": 3, "disagree": 0}, "on_each_pair's_order": {"agree": 3, "disagree": 0}, "mean_difference": 0.04, "mean_absolute_difference_as_percent_of_the_mean_size": 0.3, "mean_absolute_difference_in_changes_between_members_as_percent_of_their_mean_size": 1.7}, "B2GP-PLYP-D3(BJ) against ωB97M-V": {"on_each_member's_sign": {"agree": 3, "disagree": 0}, "on_each_pair's_order": {"agree": 3, "disagree": 0}, "mean_difference": -0.0533, "mean_absolute_difference_as_percent_of_the_mean_size": 0.5, "mean_absolute_difference_in_changes_between_members_as_percent_of_their_mean_size": 0.8}, "CCSD(T) against ωB97M-V": {"on_each_member's_sign": {"agree": 3, "disagree": 0}, "on_each_pair's_order": {"agree": 3, "disagree": 0}, "mean_difference": 0.0567, "mean_absolute_difference_as_percent_of_the_mean_size": 0.5, "mean_absolute_difference_in_changes_between_members_as_percent_of_their_mean_size": 6.7}}}, {"quantity": "the threshold at 0 K of dissociative attachment, with the electron on what remains, in eV", "methods_and_checks": ["A threshold is the least energy that an electron has to bring for the parts at rest, with no barrier or resonance calculated, and a negative one means that the step gives out energy. Single points in PySCF, in a triple-zeta basis with diffuse functions (quadruple zeta for CCSD(T)), on ωB97X-D3(BJ) structures, with a shared spin–orbit shift and, unless the value is vertical, zero-point energy. A member may never have been made. Each ion has the lowest form that any start reached. Other isomers weren't searched for, and may lie lower. Thresholds of attachment aren't checked against measurements."], "members": [{"member": "e⁻ + BEt2Cl → BEt2⁻ + Cl", "ωB97M-V": 5.17, "PBE0-D3(BJ)": 5.18, "r²SCAN-D4": 5.17, "B2GP-PLYP-D3(BJ)": 5.12, "CCSD(T)": 4.98}, {"member": "e⁻ + BEtCl2 → BEtCl⁻ + Cl", "ωB97M-V": 4.55, "PBE0-D3(BJ)": 4.64, "r²SCAN-D4": 4.64, "B2GP-PLYP-D3(BJ)": 4.57, "CCSD(T)": 4.42}, {"member": "e⁻ + BCl3 → BCl2⁻ + Cl", "ωB97M-V": 3.74, "PBE0-D3(BJ)": 3.85, "r²SCAN-D4": 3.85, "B2GP-PLYP-D3(BJ)": 3.78, "CCSD(T)": 3.61}], "agreement": {"margin": 0.05, "all methods": {"on_each_member's_sign": {"agree": 3, "disagree": 0}, "on_each_pair's_order": {"agree": 3, "disagree": 0}}, "PBE0-D3(BJ) against ωB97M-V": {"on_each_member's_sign": {"agree": 3, "disagree": 0}, "on_each_pair's_order": {"agree": 3, "disagree": 0}, "mean_difference": 0.07, "mean_absolute_difference_as_percent_of_the_mean_size": 1.6, "mean_absolute_difference_in_changes_between_members_as_percent_of_their_mean_size": 7.0}, "r²SCAN-D4 against ωB97M-V": {"on_each_member's_sign": {"agree": 3, "disagree": 0}, "on_each_pair's_order": {"agree": 3, "disagree": 0}, "mean_difference": 0.0667, "mean_absolute_difference_as_percent_of_the_mean_size": 1.5, "mean_absolute_difference_in_changes_between_members_as_percent_of_their_mean_size": 7.7}, "B2GP-PLYP-D3(BJ) against ωB97M-V": {"on_each_member's_sign": {"agree": 3, "disagree": 0}, "on_each_pair's_order": {"agree": 3, "disagree": 0}, "mean_difference": 0.00333, "mean_absolute_difference_as_percent_of_the_mean_size": 0.8, "mean_absolute_difference_in_changes_between_members_as_percent_of_their_mean_size": 6.3}, "CCSD(T) against ωB97M-V": {"on_each_member's_sign": {"agree": 3, "disagree": 0}, "on_each_pair's_order": {"agree": 3, "disagree": 0}, "mean_difference": -0.15, "mean_absolute_difference_as_percent_of_the_mean_size": 3.3, "mean_absolute_difference_in_changes_between_members_as_percent_of_their_mean_size": 4.2}}}]}